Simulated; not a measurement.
{"series": "Wet etching of Si(NH₂)F₂–N(SiH₃)₂, with 3 further water molecules", "what_changes": "the etchant", "about": "These values are gathered from the members' own records, and the series may have further members that aren't given here. A pair of members is compared in the methods that have both. The methods disagree on it if two put it in opposite orders, each by more than any stated margin, and it's otherwise too close to tell if one is within that margin. Signs are counted likewise. A percentage is null where the mean size is within the margin. Agreement between methods doesn't show that they're right.", "quantities": [{"quantity": "the free-energy barrier at 25 °C, in kJ/mol, as the largest rise from the separate reactants, their complex or an intermediate", "methods_and_checks": ["Each cluster is a free molecule, whose name gives the bond that breaks after a dash, or as atoms 1 and 2 of its SMILES, and one step's rate isn't a film's etch rate. The functionals' values are def2-TZVPD single points by PySCF 2.15.1, in SMD water unless another continuum is named, on B3LYP-D4's structures, which a learned potential proposed, and with B3LYP-D4's vibrations. Any CCSD(T) is Psi4 1.11's DLPNO, with MP2's correction to the basis limit and ωB97M-V's solvation. The separate reactants are the cluster alone, and the etchant with its waters, each at 1 mol/L but for water, which is pure. Every method's barrier is along the path whose top is the lowest found by ωB97M-V, though it may start from a minimum beside that path, and every method's highest free energy is on that same path, which needn't be the lowest by the other methods. These calculations missed their check against measurements. ωB97M-V's barriers are 13 kJ/mol (17%) off on average for molecules in water, and order 49 of 53 clearly different pairs rightly, but its differences are about as far off as the measured ones are large. Against films' etch rates it's 27 kJ/mol (30%) off for Si, Ge and their compounds, and 44 (54%) too low for metals' oxides. It orders only 24 of 35 clear pairs of films rightly, and wrongly makes nitride faster than silica in dilute HF, and Ge slower than Si in H₂O₂.", {"for": ["OH⁻", "H₃O⁺ (hydrolysis)", "water, helped by NH₃", "OH⁻ with N(CH₃)₄⁺"], "about": "Water's own path also runs in such a bath, so a barrier above water's doesn't mean that this etchant slows the step."}, {"for": ["two HF", "HF with H₃O⁺", "F⁻ with NH₄⁺", "HF₂⁻ with NH₄⁺", "HF with HCl", "HF with H₃PO₄", "H₃PO₄ with H₃O⁺", "OH⁻ with N(CH₃)₄⁺"], "about": "The etchant's parts start together, and the cost of bringing them together from a dilute bath is left out."}]}, {"quantity": "the path's highest free energy above the separate reactants at 25 °C, in kJ/mol", "methods_and_checks": ["Each cluster is a free molecule, whose name gives the bond that breaks after a dash, or as atoms 1 and 2 of its SMILES, and one step's rate isn't a film's etch rate. The functionals' values are def2-TZVPD single points by PySCF 2.15.1, in SMD water unless another continuum is named, on B3LYP-D4's structures, which a learned potential proposed, and with B3LYP-D4's vibrations. Any CCSD(T) is Psi4 1.11's DLPNO, with MP2's correction to the basis limit and ωB97M-V's solvation. The separate reactants are the cluster alone, and the etchant with its waters, each at 1 mol/L but for water, which is pure. Every method's barrier is along the path whose top is the lowest found by ωB97M-V, though it may start from a minimum beside that path, and every method's highest free energy is on that same path, which needn't be the lowest by the other methods. These calculations missed their check against measurements. ωB97M-V's barriers are 13 kJ/mol (17%) off on average for molecules in water, and order 49 of 53 clearly different pairs rightly, but its differences are about as far off as the measured ones are large. Against films' etch rates it's 27 kJ/mol (30%) off for Si, Ge and their compounds, and 44 (54%) too low for metals' oxides. It orders only 24 of 35 clear pairs of films rightly, and wrongly makes nitride faster than silica in dilute HF, and Ge slower than Si in H₂O₂.", {"for": ["OH⁻", "H₃O⁺ (hydrolysis)", "water, helped by NH₃", "OH⁻ with N(CH₃)₄⁺"], "about": "Water's own path also runs in such a bath, so a barrier above water's doesn't mean that this etchant slows the step."}, {"for": ["two HF", "HF with H₃O⁺", "F⁻ with NH₄⁺", "HF₂⁻ with NH₄⁺", "HF with HCl", "HF with H₃PO₄", "H₃PO₄ with H₃O⁺", "OH⁻ with N(CH₃)₄⁺"], "about": "The etchant's parts start together, and the cost of bringing them together from a dilute bath is left out."}], "members": [{"member": "water", "ωB97M-V": 33.1, "PBE0-D3(BJ)": 35.9, "r²SCAN-D4": 33.0, "LC-ωPBE-D3(BJ)": 35.9, "ωB97M-V in C-PCM": 37.6}, {"member": "OH⁻", "ωB97M-V": 45.1, "PBE0-D3(BJ)": 49.9, "r²SCAN-D4": 43.2, "LC-ωPBE-D3(BJ)": 50.8, "ωB97M-V in C-PCM": 47.7}, {"member": "H₃O⁺ (hydrolysis)", "ωB97M-V": 35.9, "PBE0-D3(BJ)": 37.4, "r²SCAN-D4": 37.1, "LC-ωPBE-D3(BJ)": 38.6, "ωB97M-V in C-PCM": 30.9}, {"member": "HF", "ωB97M-V": 38.0, "PBE0-D3(BJ)": 39.7, "r²SCAN-D4": 30.8, "LC-ωPBE-D3(BJ)": 40.9, "ωB97M-V in C-PCM": 42.1}, {"member": "F⁻", "ωB97M-V": 44.4, "PBE0-D3(BJ)": 50.1, "r²SCAN-D4": 39.4, "LC-ωPBE-D3(BJ)": 52.0, "CCSD(T)": 55.4, "ωB97M-V in C-PCM": 44.9}, {"member": "HF₂⁻", "ωB97M-V": 39.6, "PBE0-D3(BJ)": 45.7, "r²SCAN-D4": 34.5, "LC-ωPBE-D3(BJ)": 47.9, "ωB97M-V in C-PCM": 44.3}, {"member": "two HF", "ωB97M-V": 39.3, "PBE0-D3(BJ)": 38.3, "r²SCAN-D4": 32.9, "LC-ωPBE-D3(BJ)": 39.7, "ωB97M-V in C-PCM": 42.7}, {"member": "H₂F₃⁻", "ωB97M-V": 34.9, "PBE0-D3(BJ)": 38.4, "r²SCAN-D4": 25.4, "LC-ωPBE-D3(BJ)": 41.1, "ωB97M-V in C-PCM": 41.6}, {"member": "HF with H₃O⁺", "ωB97M-V": 18.4, "PBE0-D3(BJ)": 18.9, "r²SCAN-D4": 18.8, "LC-ωPBE-D3(BJ)": 20.6, "ωB97M-V in C-PCM": 15.0}, {"member": "F⁻ with NH₄⁺", "ωB97M-V": 42.4, "PBE0-D3(BJ)": 41.0, "r²SCAN-D4": 38.9, "LC-ωPBE-D3(BJ)": 44.4, "ωB97M-V in C-PCM": 47.5}, {"member": "HF₂⁻ with NH₄⁺", "ωB97M-V": 32.8, "PBE0-D3(BJ)": 38.1, "r²SCAN-D4": 28.0, "LC-ωPBE-D3(BJ)": 38.1, "ωB97M-V in C-PCM": 38.1}, {"member": "HF with HCl", "ωB97M-V": 13.3, "PBE0-D3(BJ)": 19.8, "r²SCAN-D4": 15.0, "LC-ωPBE-D3(BJ)": 18.1, "ωB97M-V in C-PCM": 13.8}, {"member": "HF with H₃PO₄", "PBE0-D3(BJ)": 20.4, "r²SCAN-D4": 18.4, "LC-ωPBE-D3(BJ)": 21.9, "ωB97M-V in C-PCM": 34.6}, {"member": "H₃PO₄", "ωB97M-V": 37.8, "PBE0-D3(BJ)": 37.6, "r²SCAN-D4": 32.3, "LC-ωPBE-D3(BJ)": 35.5, "ωB97M-V in C-PCM": 40.4}, {"member": "H₂PO₄⁻", "ωB97M-V": 30.0, "PBE0-D3(BJ)": 30.1, "r²SCAN-D4": 26.6, "LC-ωPBE-D3(BJ)": 31.7, "ωB97M-V in C-PCM": 30.8}, {"member": "H₃PO₄ with H₃O⁺", "ωB97M-V": 18.7, "PBE0-D3(BJ)": 16.8, "r²SCAN-D4": 16.9, "LC-ωPBE-D3(BJ)": 19.2, "ωB97M-V in C-PCM": 27.3}, {"member": "water, helped by NH₃", "ωB97M-V": 34.5, "PBE0-D3(BJ)": 34.3, "r²SCAN-D4": 32.5, "LC-ωPBE-D3(BJ)": 35.4, "ωB97M-V in C-PCM": 40.8}, {"member": "OH⁻ with N(CH₃)₄⁺", "ωB97M-V": 39.0, "PBE0-D3(BJ)": 41.9, "r²SCAN-D4": 38.4, "LC-ωPBE-D3(BJ)": 43.9, "ωB97M-V in C-PCM": 34.4}, {"member": "HO₂⁻, keeping its O–O bond", "ωB97M-V": 39.3, "PBE0-D3(BJ)": 38.6, "r²SCAN-D4": 35.8, "LC-ωPBE-D3(BJ)": 43.7, "ωB97M-V in C-PCM": 40.6}]}, {"quantity": "the free energy of the whole reaction with the neutral reagent, between separate molecules with no explicit water at 25 °C, in kJ/mol", "methods_and_checks": ["Each cluster is a free molecule, whose name gives the bond that breaks after a dash, or as atoms 1 and 2 of its SMILES, and one step's rate isn't a film's etch rate. The functionals' values are def2-TZVPD single points by PySCF 2.15.1, in SMD water unless another continuum is named, on B3LYP-D4's structures, which a learned potential proposed, and with B3LYP-D4's vibrations. Any CCSD(T) is Psi4 1.11's DLPNO, with MP2's correction to the basis limit and ωB97M-V's solvation. The separate reactants are the cluster alone, and the etchant with its waters, each at 1 mol/L but for water, which is pure.", "Against eight measured equilibria, ωB97M-V's net reactions are 28 kJ/mol (109%) too favourable for the four in which HF replaces a borate's OH, and 6 (47%) off on average for the rest.", {"for": ["HF"], "about": "Against the NBS tables (Wagman et al., J. Phys. Chem. Ref. Data 11, Suppl. 2, 1982), ωB97M-V in SMD hydrates a lone HF 14 kJ/mol (43%) too weakly, and a water 4 kJ/mol (16%) too strongly, which by itself makes the side with HF too high."}], "members": [{"member": "water", "ωB97M-V": -40.7, "PBE0-D3(BJ)": -38.1, "r²SCAN-D4": -44.2, "LC-ωPBE-D3(BJ)": -35.8, "CCSD(T)": -40.6, "ωB97M-V in C-PCM": -44.8}, {"member": "HF", "ωB97M-V": -66.1, "PBE0-D3(BJ)": -62.6, "r²SCAN-D4": -72.3, "LC-ωPBE-D3(BJ)": -59.6, "CCSD(T)": -68.0, "ωB97M-V in C-PCM": -67.3}, {"member": "H₃PO₄", "ωB97M-V": -27.3, "PBE0-D3(BJ)": -25.4, "r²SCAN-D4": -30.2, "LC-ωPBE-D3(BJ)": -24.3, "CCSD(T)": -29.4, "ωB97M-V in C-PCM": -30.3}], "agreement": {"margin": 4.0, "all methods": {"on_each_member's_sign": {"agree": 3, "disagree": 0}, "on_each_pair's_order": {"agree": 3, "disagree": 0}}, "PBE0-D3(BJ) against ωB97M-V": {"on_each_member's_sign": {"agree": 3, "disagree": 0}, "on_each_pair's_order": {"agree": 3, "disagree": 0}, "mean_difference": 2.67, "mean_absolute_difference_as_percent_of_the_mean_size": 6.0, "mean_absolute_difference_in_changes_between_members_as_percent_of_their_mean_size": 4.1}, "r²SCAN-D4 against ωB97M-V": {"on_each_member's_sign": {"agree": 3, "disagree": 0}, "on_each_pair's_order": {"agree": 3, "disagree": 0}, "mean_difference": -4.2, "mean_absolute_difference_as_percent_of_the_mean_size": 9.4, "mean_absolute_difference_in_changes_between_members_as_percent_of_their_mean_size": 8.5}, "LC-ωPBE-D3(BJ) against ωB97M-V": {"on_each_member's_sign": {"agree": 3, "disagree": 0}, "on_each_pair's_order": {"agree": 3, "disagree": 0}, "mean_difference": 4.8, "mean_absolute_difference_as_percent_of_the_mean_size": 10.7, "mean_absolute_difference_in_changes_between_members_as_percent_of_their_mean_size": 9.0}, "CCSD(T) against ωB97M-V": {"on_each_member's_sign": {"agree": 3, "disagree": 0}, "on_each_pair's_order": {"agree": 3, "disagree": 0}, "mean_difference": -1.3, "mean_absolute_difference_as_percent_of_the_mean_size": 3.1, "mean_absolute_difference_in_changes_between_members_as_percent_of_their_mean_size": 5.7}, "ωB97M-V in C-PCM against ωB97M-V": {"on_each_member's_sign": {"agree": 3, "disagree": 0}, "on_each_pair's_order": {"agree": 3, "disagree": 0}, "mean_difference": -2.77, "mean_absolute_difference_as_percent_of_the_mean_size": 6.2, "mean_absolute_difference_in_changes_between_members_as_percent_of_their_mean_size": 7.5}}}]}